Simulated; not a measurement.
{"material": "ZrSi₂ on c-BN(001)", "family": "contacts to nitride semiconductors", "design": {"semiconductor": "c-BN", "face": "(001)", "contact": "ZrSi2"}, "name": "ZrSi₂ on c-BN(001)", "semiconductor": "c-BN", "semiconductor_face": "(001)", "contact": "ZrSi2", "contact_structure": "C49", "contact_space_group": "Cmcm", "spin": "none, so any magnetic order is left out", "terminating_element": null, "segregated_element": null, "method": "Periodic cells of alternating semiconductor and contact, each with two interfaces and its own orientation of the contact, which takes the strain. The learned potential PET-MAD chose each cell's endings and arrangement. Our DFT code then relaxed all but the semiconductor's middle in r²SCAN (PAW, 480 eV). A barrier joins r²SCAN's Fermi level to the bulk's HSE06 band edges through the electrostatic potential in that middle, with spin–orbit coupling in the valence edge. It and the interface energy are means of the cell's two interfaces. The interface energy is against the bulk semiconductor and the strained contact, whose strain energy is the learned potential's, at the chemical potentials given, which are in the middle of any range that is left free, and against the pure element for any added atoms. That with no reservoir has each cell at the potentials that favour it least, of those that the two crystals allow. A relaxation has settled once its forces are under 0.12 eV/Å and the next step promises under 0.03 eV, or once they are under 0.35 eV/Å and two steps have gained under 0.03 eV.", "check_against_measurements": {"summary": "This method failed its comparison with measurements on such contacts. Against published electron barriers of 13 contacts on GaN and AlN, it was 1.16 eV off (root mean square), though studies of n-type and p-type layers differ by more than that among themselves. Within one study, the difference between two contacts was 1.00 eV off, which is worse than the 0.42 eV of predicting none. AlGaN₂, BN, most compounds and interface energies are unchecked. That comparison came before the search was made to favour stoichiometric faces, and a rerun of most of its cases was still worse than predicting none. The calculated gaps of GaN and AlN are 3.15 and 5.61 eV, against a measured 3.43 (Liu et al., MRS Proceedings) and 6.02 (Physical Review B 82, 075208, 2010). So these values are this method's, and aren't known to be a real contact's.", "properties": {}}, "notes": ["with one cell, the barrier is that of the arrangement found, and another search could give a different one", "every interface is clean and at 0 K; the search lets the outer 3 to 4 Å of each crystal mix, which for a reactive metal can take up most or all of the contact, as that may be only 11 Å thick", "the search is short and can miss the lowest arrangement, and the barriers have no image lowering or band bending", "the k-mesh is shifted to leave out the zone's centre, so states at a band's very edge aren't sampled; a negative barrier means that the Fermi level lies in the band, and its size is rough", "VASP supplied the band edges' small steps from the k-mesh to the true extrema, and the spin–orbit shift", "in choosing the cells, any more or less N than a stoichiometric face has was priced at whichever end of the semiconductor's range of chemical potentials favours it least"], "electron_barrier_eV": 3.04, "hole_barrier_eV": 2.74, "hse06_band_gap_eV": 5.78, "interface_energy_J_per_m2": 2.83, "interface_energy_with_no_reservoir_J_per_m2": 4.25, "values_are": "means over the cells", "cells_without_a_result": 0, "barrier_standard_error_eV": 0.27, "barrier_standard_error_is": "from the 0.27 eV by which such a contact's cells usually scatter", "chemical_potentials_against_the_elements_eV": {"B": -1.32, "N": -1.32, "Zr": -0.99, "Si": -0.5}, "cells": [{"contact_face": "(010)", "contact_strains_percent": [-1.5, -2.0], "area_angstrom2": 26.1, "formula": "B40N42Si12Zr8", "electron_barrier_eV": 3.04, "hole_barrier_eV": 2.74, "interface_energy_J_per_m2": 2.83, "k_mesh": [6, 6, 1], "largest_force_eV_per_angstrom": 0.236, "relaxation_settled": true, "thickest_mixed_layer_angstrom": 0.0, "contact_atoms": 20, "contact_atoms_over_3.6_angstrom_from_the_semiconductors": 10, "structure_from_the_learned_potential": {"lattice_angstrom": [[5.11, 0.0, 0.0], [0.0, 5.11, 0.0], [1.303, 1.28, 32.684]], "species": ["Si", "Si", "Si", "Si", "Zr", "Zr", "N", "N", "N", "B", "B", "B", "B", "N", "N", "N", "N", "B", "B", "B", "B", "N", "N", "N", "N", "B", "B", "B", "B", "N", "N", "N", "N", "B", "B", "B", "B", "N", "N", "N", "N", "B", "B", "B", "B", "N", "N", "N", "N", "B", "B", "B", "B", "N", "N", "N", "N", "B", "B", "B", "B", "N", "N", "N", "N", "B", "B", "B", "B", "N", "N", "N", "N", "B", "B", "B", "B", "N", "N", "N", "N", "B", "B", "B", "B", "N", "N", "N", "Zr", "Zr", "Si", "Si", "Si", "Si", "Zr", "Zr", "Si", "Si", "Si", "Si", "Zr", "Zr"], "cartesian_positions_angstrom": [[-0.015, 3.821, -13.477], [2.539, 1.266, -13.478], [-0.016, 1.265, -13.448], [2.539, 3.823, -13.407], [1.202, 2.505, -11.213], [3.873, 0.037, -11.208], [2.548, 1.286, -9.926], [-0.005, 3.838, -9.91], [-0.008, 1.28, -9.895], [1.274, 1.218, -9.057], [3.824, 1.34, -9.059], [1.106, 3.831, -8.939], [4.0, 3.833, -8.936], [3.828, 0.005, -8.113], [1.271, 2.546, -8.108], [1.287, 5.091, -8.108], [3.816, 2.574, -8.107], [2.541, 2.563, -7.204], [2.563, 5.102, -7.206], [-0.001, 2.553, -7.184], [5.105, 0.003, -7.187], [2.553, 1.276, -6.311], [5.106, 3.833, -6.304], [-0.004, 1.277, -6.307], [2.551, 3.833, -6.303], [3.827, 1.277, -5.401], [1.278, 1.277, -5.403], [1.276, 3.833, -5.399], [3.828, 3.831, -5.398], [1.278, 5.111, -4.508], [1.28, 2.553, -4.508], [3.83, 2.553, -4.509], [3.832, 0.0, -4.509], [2.556, 2.555, -3.603], [2.556, 0.0, -3.605], [5.111, 2.555, -3.606], [5.11, 0.0, -3.606], [2.555, 3.832, -2.71], [2.555, 1.278, -2.71], [5.11, 3.832, -2.71], [5.11, 1.278, -2.71], [3.832, 1.278, -1.807], [3.832, 3.832, -1.807], [1.278, 1.278, -1.807], [1.278, 3.832, -1.807], [3.832, 2.555, -0.903], [3.832, 5.11, -0.903], [1.278, 2.555, -0.903], [1.278, 5.11, -0.903], [0.0, 0.0, 0.0], [0.0, 2.555, 0.0], [2.555, 0.0, 0.0], [2.555, 2.555, 0.0], [0.0, 1.278, 0.903], [0.0, 3.832, 0.903], [2.555, 1.278, 0.903], [2.555, 3.832, 0.903], [1.278, 3.832, 1.807], [1.278, 1.278, 1.807], [3.832, 3.832, 1.807], [3.832, 1.278, 1.807], [1.278, 5.11, 2.71], [1.278, 2.555, 2.71], [3.832, 5.11, 2.71], [3.832, 2.555, 2.71], [2.555, 2.554, 3.605], [2.556, 0.001, 3.606], [0.002, 2.55, 3.605], [-0.0, 0.004, 3.605], [5.108, 1.276, 4.508], [2.555, 3.832, 4.511], [5.11, 3.831, 4.51], [2.553, 1.277, 4.516], [3.828, 3.831, 5.393], [1.284, 3.832, 5.394], [3.843, 1.285, 5.412], [1.265, 1.268, 5.412], [3.849, 0.011, 6.318], [1.259, 2.542, 6.317], [3.824, 2.556, 6.317], [1.284, -0.002, 6.319], [-0.001, 2.722, 7.147], [5.108, 4.942, 7.15], [2.616, -0.003, 7.271], [2.494, 2.551, 7.27], [2.55, 3.827, 8.112], [5.108, 3.83, 8.121], [2.552, 1.275, 8.138], [1.325, 5.048, 9.427], [3.792, 2.608, 9.426], [0.005, 1.273, 11.621], [2.562, 3.828, 11.667], [0.006, 3.826, 11.69], [2.561, 1.271, 11.69], [3.84, 5.108, 13.843], [1.281, 2.547, 13.843], [1.285, 5.104, 14.675], [3.837, 2.553, 14.677], [2.559, 3.824, 16.226], [0.009, 1.273, 16.224], [0.004, 3.828, 17.053], [2.564, 1.269, 17.052]]}, "structure_relaxed_in_r2scan": {"lattice_angstrom": [[5.11, 0.0, 0.0], [0.0, 5.11, 0.0], [1.282, 1.272, 32.654]], "species": ["Si", "Si", "Si", "Si", "Zr", "Zr", "N", "N", "N", "B", "B", "B", "B", "N", "N", "N", "N", "B", "B", "B", "B", "N", "N", "N", "N", "B", "B", "B", "B", "N", "N", "N", "N", "B", "B", "B", "B", "N", "N", "N", "N", "B", "B", "B", "B", "N", "N", "N", "N", "B", "B", "B", "B", "N", "N", "N", "N", "B", "B", "B", "B", "N", "N", "N", "N", "B", "B", "B", "B", "N", "N", "N", "N", "B", "B", "B", "B", "N", "N", "N", "N", "B", "B", "B", "B", "N", "N", "N", "Zr", "Zr", "Si", "Si", "Si", "Si", "Zr", "Zr", "Si", "Si", "Si", "Si", "Zr", "Zr"], "cartesian_positions_angstrom": [[-0.005, 3.832, -13.466], [2.551, 1.277, -13.471], [-0.005, 1.277, -13.45], [2.55, 3.832, -13.392], [1.186, 2.502, -11.19], [3.914, 0.053, -11.188], [2.553, 1.281, -9.968], [0.0, 3.835, -9.95], [-0.005, 1.28, -9.926], [1.278, 1.212, -9.074], [3.826, 1.341, -9.068], [1.144, 3.836, -8.967], [3.964, 3.827, -8.969], [3.831, 0.004, -8.126], [1.272, 2.543, -8.13], [1.288, 5.089, -8.129], [3.82, 2.578, -8.126], [2.541, 2.558, -7.233], [2.562, 5.106, -7.229], [0.001, 2.553, -7.214], [5.108, 0.004, -7.217], [2.558, 1.278, -6.327], [5.106, 3.835, -6.316], [-0.0, 1.278, -6.322], [2.554, 3.831, -6.323], [3.83, 1.277, -5.42], [1.283, 1.276, -5.424], [1.278, 3.834, -5.418], [3.827, 3.833, -5.416], [1.273, 5.112, -4.514], [1.282, 2.554, -4.52], [3.834, 2.555, -4.517], [3.833, 0.001, -4.516], [2.557, 2.554, -3.616], [2.555, 0.001, -3.617], [5.114, 2.555, -3.617], [5.107, -0.0, -3.612], [2.555, 3.832, -2.71], [2.555, 1.278, -2.71], [5.11, 3.832, -2.71], [5.11, 1.278, -2.71], [3.832, 1.278, -1.807], [3.832, 3.832, -1.807], [1.278, 1.278, -1.807], [1.278, 3.832, -1.807], [3.832, 2.555, -0.903], [3.832, 5.11, -0.903], [1.278, 2.555, -0.903], [1.278, 5.11, -0.903], [0.0, 0.0, 0.0], [0.0, 2.555, 0.0], [2.555, 0.0, 0.0], [2.555, 2.555, 0.0], [0.0, 1.278, 0.903], [0.0, 3.832, 0.903], [2.555, 1.278, 0.903], [2.555, 3.832, 0.903], [1.278, 3.832, 1.807], [1.278, 1.278, 1.807], [3.832, 3.832, 1.807], [3.832, 1.278, 1.807], [1.278, 5.11, 2.71], [1.278, 2.555, 2.71], [3.832, 5.11, 2.71], [3.832, 2.555, 2.71], [2.555, 2.552, 3.611], [2.554, 0.006, 3.612], [0.0, 2.555, 3.607], [0.0, 0.002, 3.605], [5.102, 1.277, 4.509], [2.555, 3.833, 4.511], [5.112, 3.835, 4.505], [2.554, 1.279, 4.52], [3.831, 3.833, 5.406], [1.281, 3.83, 5.41], [3.835, 1.288, 5.429], [1.266, 1.267, 5.422], [3.853, 0.01, 6.32], [1.255, 2.541, 6.321], [3.822, 2.561, 6.317], [1.283, -0.002, 6.317], [0.002, 2.685, 7.161], [5.105, 4.974, 7.161], [2.616, -0.0, 7.265], [2.491, 2.545, 7.264], [2.551, 3.827, 8.115], [5.109, 3.83, 8.142], [2.552, 1.273, 8.162], [1.332, 5.016, 9.386], [3.778, 2.64, 9.383], [-0.001, 1.272, 11.58], [2.555, 3.827, 11.643], [-0.0, 3.827, 11.664], [2.555, 1.273, 11.669], [3.835, 5.11, 13.82], [1.274, 2.545, 13.819], [1.279, 5.102, 14.656], [3.83, 2.552, 14.657], [2.551, 3.824, 16.19], [0.003, 1.275, 16.187], [-0.008, 3.832, 17.028], [2.563, 1.268, 17.026]]}}], "notes_on_the_results": {"notes": ["the search could add or remove atoms at the chemical potentials given, as if from a reservoir, and the interface energy includes what that gained; had the two crystals been their only source, with pure elements left over, the same cells would give 4.25 J/m², or less if those elements reacted in turn"]}, "run_times": ["structure search with the learned potential PET-MAD (102 atoms): 996 s on 16 vCPUs (AMD EPYC).", "r²SCAN relaxation in our DFT code (102 atoms): 161 s on 16 vCPUs (AMD EPYC).", "r²SCAN single point in our DFT code (102 atoms): 188 s on 16 vCPUs (AMD EPYC)."]}